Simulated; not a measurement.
{"property": "hyperfine couplings of a paramagnetic defect, as ESR and ENDOR would see them", "host": "α-quartz SiO₂", "formula": "SiO2", "defect": "As on a site of Si next to B on a site of Si", "symbol": "As_Si–B_Si", "charge": 1, "spin_S": "1/2", "method": "Every coupling is calculated by DFT, and not measured, in the plane-wave PAW program VASP 6.6.1 (a patched build), with the tensors as in Szász, Hornos, Marsman and Gali (Phys. Rev. B 88, 075202). Each is under its method's name: the screened hybrid HSE06; DD-PBE0, an unscreened hybrid with a share of 1/ε∞ = 0.417 of exact exchange (with ε∞ from r²SCAN in our DFT code); the meta-GGA r²SCAN; or the GGA PBEsol. With less exact exchange a trapped carrier tends to spread further. The cell has 144 sites, on r²SCAN's lattice from our DFT code, with the Γ point alone, a cutoff of 400 eV and the PAW files As_GW, B, O and Si_GW. The starting structure and the spin came from an earlier search over sites, shapes and spins, in r²SCAN and HSE06 in our DFT code. HSE06 relaxed it at that spin, aiming at forces under 0.05 eV/Å. Each method was then made self-consistent at that one structure and spin, from HSE06's orbitals. The contact term includes VASP's perturbative term for the core's polarisation at B and O, which VASP finds with a GGA's potential in every method. It leaves out the frozen core's polarisation at As and Si. The calculation is scalar-relativistic, with no spin–orbit coupling, and so has no g shift and no orbital term. It has no vibrations either. Nuclear spins, moments and abundances are from EasySpin's table, after Stone (IAEA INDC(NDS)-0658 and 0650).", "lab_check": "For nuclei other than transition-metal guests' own, the method passed its check against 73 measured couplings of 45 centres: HSE06's median error in a coupling's size was 7%, with 65 within 30%. DD-PBE0's was 7%, r²SCAN's 10% and PBEsol's 19%. HSE06's median error in 16 measured quadrupole couplings' sizes was 8%, and 58 of 71 centres had the point group of their source's model. Signs weren't checked, and many of the measured values were read from abstracts or from others' tables. Another 8 measured centres have no finished calculation.", "known_error": "In tests in HSE06 on a few centres, the largest coupling of the atom with the most spin changed by up to 7% in a cell twice as large (5 centres, in SiC, AlN, Si₃N₄ and HfO₂), by up to 3% with a higher cutoff and finer grids (9 centres), and by under 1% when relaxed further (10). In the first two of those tests, weaker couplings changed by up to 11% and 6%. All of those were at the Γ point. For five more centres in smaller cells of InGaZnO₄, In₂O₃ and ZnO, three of them at a mean-value point, the higher cutoff and finer grids changed none by over 4%. In narrower gaps the spin reaches further, and the errors are larger: for Se⁺ in Si, in PBEsol, 512 sites on a mesh changed the nearest Si's coupling by about 20%, and a weaker one by over a factor of two. Each PAW file was tested on a few small radicals or free ions, against all-electron X2C in PySCF in the same functional, with the coupling's operator by our own code. Each isotope below has VASP's error in a for the worst test with s-like spin, and for the worst with pure p or d spin, whose a comes from polarisation alone, where there was such a test. Those errors are percentages of the all-electron HSE06 value, and a positive one lies on the side away from zero. With p or d spin, much of r²SCAN's and PBEsol's difference from HSE06 in a is this error in the core's treatment, so b and the atoms' spins compare the functionals more fairly. The field gradients weren't tested in that way. Quadrupole couplings of B, Zn, Ga, Ge and In may be somewhat off. Searching 61 defects again, with three times the random moves, found a lower state at 7 of their 183 stable charges (4%).", "definitions": "Couplings are for H = S·A·I, with the state's whole spin S, and include the sign of the isotope's magnetic moment. The isotropic part a is the contact term. The axial part b is half of the dipolar principal value of largest size, so an axial tensor has a + 2b along its axis and a − b across it. At g = 2, 28.0 MHz splits a line by 1 mT. Vzz is the electric field gradient's principal value of largest size, and η is |Vxx − Vyy|/|Vzz|. In the methods other than HSE06, b and Vzz are from the principal values whose axes lie nearest to HSE06's. An atom's spin is the net spin, in electrons, of all the space that is nearer to it than to any other atom, so a vacancy's is shared among its neighbours. The parts by angular momentum are those within its PAW sphere, which misses much of a diffuse orbital and can take in some of a neighbour's. Places are in Å from the defect's middle. They and the axes are in the Cartesian frame of the primitive cell below. A small v is a vacancy.", "notes": ["DD-PBE0 gathers the spin more tightly, and has a force of 0.6 eV/Å at this structure. In a host that screens so weakly HSE06 can still spread a hole too far."], "structure_in_HSE06": {"in_words": "One As lies on a 4-fold site of Si, with 4 O at 1.66 to 1.68 Å. One B lies on a 4-fold site of Si, with 4 O at 1.38 to 1.51 Å. Those two atoms are 2.92 Å apart.", "atoms_as_element_x_y_z_spin": ["As 0.69 -0.93 0.88 0.00", "B -0.69 0.93 -0.88 -0.02", "O -1.42 -0.10 -1.44 0.01", "O 0.09 1.74 -1.79 0.38", "O -1.55 2.03 -0.36 0.56", "O 0.19 0.53 0.27 0.00", "O 2.21 -0.67 1.54 0.00", "O 0.76 -2.11 -0.31 0.00", "O -0.28 -1.54 2.11 0.00"]}, "spin_on_all_atoms_by_element": {"HSE06": {"As": 0.0, "B": -0.02, "O": 1.02, "Si": 0.0}, "DD-PBE0": {"As": 0.0, "B": -0.02, "O": 1.03, "Si": -0.01}, "r²SCAN": {"As": 0.0, "B": -0.02, "O": 1.03, "Si": -0.01}, "PBEsol": {"As": 0.0, "B": -0.01, "O": 1.01, "Si": 0.0}}, "isotopes": {"¹¹B": {"I": "3/2", "γ/2π_MHz/T": 13.663, "Q_barn": 0.04059, "natural_abundance_percent": 80.1, "tests_on_radicals": {"with s-like spin": {"all_electron_a_in_HSE06_MHz": 375, "VASP's_error_percent": {"HSE06": 1, "r²SCAN": 2, "PBEsol": 4}}, "with pure p spin": {"all_electron_a_in_HSE06_MHz": -22.0, "VASP's_error_percent": {"HSE06": 99, "r²SCAN": -81, "PBEsol": 5}}, "VASP's_error_in_b_in_HSE06_percent": 2}}, "⁷⁵As": {"I": "3/2", "γ/2π_MHz/T": 7.315, "Q_barn": 0.314, "natural_abundance_percent": 100.0, "tests_on_radicals": {"with s-like spin": {"all_electron_a_in_HSE06_MHz": 1127, "VASP's_error_percent": {"HSE06": 2, "r²SCAN": -3, "PBEsol": 3}}, "with pure p spin": {"all_electron_a_in_HSE06_MHz": -25.0, "VASP's_error_percent": {"HSE06": 43, "r²SCAN": 218, "PBEsol": -30}}, "VASP's_error_in_b_in_HSE06_percent": 1}}, "¹⁷O": {"I": "5/2", "γ/2π_MHz/T": -5.774, "Q_barn": -0.0256, "natural_abundance_percent": 0.038, "tests_on_radicals": {"with s-like spin": {"all_electron_a_in_HSE06_MHz": -275, "VASP's_error_percent": {"HSE06": 3, "r²SCAN": 15, "PBEsol": 6}}, "with pure p spin": {"all_electron_a_in_HSE06_MHz": -58.8, "VASP's_error_percent": {"HSE06": 5, "r²SCAN": 69, "PBEsol": 19}}, "VASP's_error_in_b_in_HSE06_percent": 2}}, "²⁹Si": {"I": "1/2", "γ/2π_MHz/T": -8.465, "natural_abundance_percent": 4.6832, "tests_on_radicals": {"with s-like spin": {"all_electron_a_in_HSE06_MHz": -416, "VASP's_error_percent": {"HSE06": 1, "r²SCAN": -5, "PBEsol": 2}}, "with pure p spin": {"all_electron_a_in_HSE06_MHz": -145, "VASP's_error_percent": {"HSE06": 3, "r²SCAN": -15, "PBEsol": 8}}, "VASP's_error_in_b_in_HSE06_percent": -1}}}, "about_the_shells": "No symmetry was imposed on the runs. The approximate point group has those of the crystal's operations that keep the nearby atoms within 0.07 Å (0.2 Å in a flexible network, if its bonds match), and the main spins and their couplings within 15%, in HSE06 or on a mesh if one was run. Spins and tensors are averaged over it, since the supercell and its k-point often have less symmetry than the defect. Where they split like nuclei by more than that, the group found is too low. A shell is the nuclei of one element that lie about as far from the defect's middle and whose principal values match within about 5% of the largest, by symmetry or by chance. Its values are their mean, and its place, neighbours and axis are those of one of them. Only the defect's own atoms, those with the most spin and the most strongly coupled are given, and none that lies nearly as close to the defect's image in the next cell. The values are for one frozen structure, whose spin can be gathered on fewer atoms than ESR finds. A real centre that hops or tunnels between like distortions shows their average, and one on another of the host's sites may differ.", "approximate_point_group": "C1", "shells": [{"nucleus": "¹¹B", "count": 1, "role": "the defect's own", "place_Å": "-0.69 0.93 -0.88", "from_the_nearest_atom_with_the_most_spin_Å": 1.49, "neighbours": "4 O at 1.38 to 1.51 Å", "spin_on_each_atom": {"HSE06": -0.018, "DD-PBE0": -0.022, "r²SCAN": -0.017, "PBEsol": -0.011}, "spin_in_its_sphere_in_HSE06": {"s": -0.005, "p": -0.014}, "isotropic_a_MHz": {"HSE06": -20.5, "DD-PBE0": -24.9, "r²SCAN": -20.3, "PBEsol": -13.6}, "core's_part_of_a_in_HSE06_MHz": 1.89, "axial_b_MHz": {"HSE06": -2.57, "DD-PBE0": -2.6, "r²SCAN": -2.28, "PBEsol": -2.17}, "principal_values_in_HSE06_MHz": [-25.6, -18.8, -17.0], "axis_of_b_in_HSE06": "0.67 0.14 0.73", "quadrupole_coupling_eQVzz/h_MHz": {"HSE06": -1.19, "DD-PBE0": -1.25, "r²SCAN": -1.17, "PBEsol": -1.03}, "η_in_HSE06": 0.32}, {"nucleus": "⁷⁵As", "count": 1, "role": "the defect's own", "place_Å": "0.69 -0.93 0.88", "from_the_nearest_atom_with_the_most_spin_Å": 3.92, "neighbours": "4 O at 1.66 to 1.68 Å", "spin_on_each_atom": {"HSE06": -0.001, "DD-PBE0": -0.001, "r²SCAN": -0.001, "PBEsol": -0.001}, "isotropic_a_MHz": {"HSE06": -7.99, "DD-PBE0": -7.55, "r²SCAN": -9.74, "PBEsol": -9.33}, "axial_b_MHz": {"HSE06": -0.07, "DD-PBE0": -0.1, "r²SCAN": -0.08, "PBEsol": -0.06}, "principal_values_in_HSE06_MHz": [-8.12, -7.95, -7.89], "axis_of_b_in_HSE06": "0.11 0.98 -0.18", "quadrupole_coupling_eQVzz/h_MHz": {"HSE06": -36.3, "DD-PBE0": -38.3, "r²SCAN": -35.1, "PBEsol": -33.4}, "η_in_HSE06": 0.61}, {"nucleus": "¹⁷O", "count": 1, "role": "the one with the most spin in HSE06", "place_Å": "-1.55 2.03 -0.36", "neighbours": "1 B at 1.49 Å and 1 Si at 1.70 Å", "spin_on_each_atom": {"HSE06": 0.56, "DD-PBE0": 0.633, "r²SCAN": 0.502, "PBEsol": 0.432}, "spin_in_its_sphere_in_HSE06": {"s": 0.01, "p": 0.471}, "isotropic_a_MHz": {"HSE06": -47.7, "DD-PBE0": -64.0, "r²SCAN": -68.8, "PBEsol": -21.9}, "core's_part_of_a_in_HSE06_MHz": 76.4, "axial_b_MHz": {"HSE06": -91.1, "DD-PBE0": -103, "r²SCAN": -81.5, "PBEsol": -68.2}, "principal_values_in_HSE06_MHz": [-230, 43.5, 43.4], "axis_of_b_in_HSE06": "0.66 0.49 -0.57", "quadrupole_coupling_eQVzz/h_MHz": {"HSE06": 8.92, "DD-PBE0": 9.84, "r²SCAN": 8.03, "PBEsol": 7.09}, "η_in_HSE06": 0.77}, {"nucleus": "¹⁷O", "count": 1, "place_Å": "0.09 1.74 -1.79", "from_the_nearest_atom_with_the_most_spin_Å": 2.2, "neighbours": "1 B at 1.45 Å and 1 Si at 1.65 Å", "spin_on_each_atom": {"HSE06": 0.384, "DD-PBE0": 0.354, "r²SCAN": 0.368, "PBEsol": 0.336}, "spin_in_its_sphere_in_HSE06": {"s": 0.007, "p": 0.328}, "isotropic_a_MHz": {"HSE06": -30.8, "DD-PBE0": -39.7, "r²SCAN": -46.8, "PBEsol": -14.7}, "core's_part_of_a_in_HSE06_MHz": 53.7, "axial_b_MHz": {"HSE06": -64.2, "DD-PBE0": -60.7, "r²SCAN": -60.8, "PBEsol": -53.5}, "principal_values_in_HSE06_MHz": [-159, 33.6, 33.1], "axis_of_b_in_HSE06": "0.61 -0.60 -0.51", "quadrupole_coupling_eQVzz/h_MHz": {"HSE06": 8.43, "DD-PBE0": 8.24, "r²SCAN": 7.96, "PBEsol": 7.42}, "η_in_HSE06": 0.39}, {"nucleus": "¹⁷O", "count": 1, "place_Å": "-2.72 2.65 1.92", "from_the_nearest_atom_with_the_most_spin_Å": 2.63, "neighbours": "2 Si at 1.61 to 1.63 Å", "spin_on_each_atom": {"HSE06": 0.032, "DD-PBE0": 0.024, "r²SCAN": 0.047, "PBEsol": 0.055}, "spin_in_its_sphere_in_HSE06": {"s": 0.001, "p": 0.029}, "isotropic_a_MHz": {"HSE06": -9.21, "DD-PBE0": -9.89, "r²SCAN": -11.6, "PBEsol": -7.11}, "core's_part_of_a_in_HSE06_MHz": 4.74, "axial_b_MHz": {"HSE06": -6.02, "DD-PBE0": -4.74, "r²SCAN": -8.33, "PBEsol": -9.0}, "principal_values_in_HSE06_MHz": [-21.2, -3.22, -3.16], "axis_of_b_in_HSE06": "-0.01 0.63 0.77", "quadrupole_coupling_eQVzz/h_MHz": {"HSE06": -5.6, "DD-PBE0": -5.8, "r²SCAN": -5.18, "PBEsol": -5.03}, "η_in_HSE06": 0.16}, {"nucleus": "²⁹Si", "count": 1, "place_Å": "-1.65 3.21 0.86", "from_the_nearest_atom_with_the_most_spin_Å": 1.7, "neighbours": "4 O at 1.59 to 1.70 Å", "spin_on_each_atom": {"HSE06": -0.004, "DD-PBE0": -0.004, "r²SCAN": -0.006, "PBEsol": -0.003}, "spin_in_its_sphere_in_HSE06": {"s": -0.002, "p": -0.005}, "isotropic_a_MHz": {"HSE06": 18.7, "DD-PBE0": 21.4, "r²SCAN": 20.2, "PBEsol": 16.7}, "axial_b_MHz": {"HSE06": -0.67, "DD-PBE0": -0.68, "r²SCAN": -0.47, "PBEsol": -0.48}, "principal_values_in_HSE06_MHz": [19.4, 19.3, 17.3], "axis_of_b_in_HSE06": "0.17 0.76 0.63"}, {"nucleus": "²⁹Si", "count": 1, "place_Å": "0.68 3.05 -2.60", "from_the_nearest_atom_with_the_most_spin_Å": 3.32, "neighbours": "4 O at 1.60 to 1.65 Å", "spin_on_each_atom": {"HSE06": -0.001, "DD-PBE0": -0.002, "r²SCAN": -0.002, "PBEsol": 0.0}, "spin_in_its_sphere_in_HSE06": {"s": -0.002, "p": -0.003, "d": 0.001}, "isotropic_a_MHz": {"HSE06": 13.0, "DD-PBE0": 13.5, "r²SCAN": 13.9, "PBEsol": 11.1}, "axial_b_MHz": {"HSE06": -0.52, "DD-PBE0": -0.36, "r²SCAN": -0.52, "PBEsol": -0.64}, "principal_values_in_HSE06_MHz": [13.9, 13.1, 11.9]}, {"nucleus": "¹⁷O", "count": 1, "place_Å": "2.11 2.70 -3.25", "from_the_nearest_atom_with_the_most_spin_Å": 4.72, "neighbours": "2 Si at 1.61 to 1.63 Å", "spin_on_each_atom": {"HSE06": 0.01, "DD-PBE0": 0.006, "r²SCAN": 0.016, "PBEsol": 0.019}, "spin_in_its_sphere_in_HSE06": {"s": 0.001, "p": 0.009}, "isotropic_a_MHz": {"HSE06": -5.12, "DD-PBE0": -4.45, "r²SCAN": -6.43, "PBEsol": -5.13}, "core's_part_of_a_in_HSE06_MHz": 1.38, "axial_b_MHz": {"HSE06": -1.89, "DD-PBE0": -1.32, "r²SCAN": -2.74, "PBEsol": -3.09}, "principal_values_in_HSE06_MHz": [-8.89, -3.33, -3.12], "axis_of_b_in_HSE06": "0.44 0.85 -0.29", "quadrupole_coupling_eQVzz/h_MHz": {"HSE06": -5.64, "DD-PBE0": -5.74, "r²SCAN": -5.33, "PBEsol": -5.23}, "η_in_HSE06": 0.27}], "agreement_between_methods": {"about": "Each is against HSE06. The overlap is 1 − Σ|s − s′|/Σ(|s| + |s′|) over all atoms, and is 1 where their spins are the same. The counts and the mean are over the shells above that have a principal value of 5 MHz or more in HSE06, and the mean is of the changes' sizes, in the principal value whose axis lies nearest to that of HSE06's largest.", "DD-PBE0": {"overlap_of_the_atoms'_spins": 0.93, "shells_with_the_same_sign_of_a": "8 of 8", "same_strongest_shell": true, "mean_change_in_the_largest_principal_value_percent": 11}, "r²SCAN": {"overlap_of_the_atoms'_spins": 0.92, "shells_with_the_same_sign_of_a": "8 of 8", "same_strongest_shell": true, "mean_change_in_the_largest_principal_value_percent": 14}, "PBEsol": {"overlap_of_the_atoms'_spins": 0.83, "shells_with_the_same_sign_of_a": "8 of 8", "same_strongest_shell": true, "mean_change_in_the_largest_principal_value_percent": 21}}, "host_crystal": {"space_group": "P3_221", "primitive_cell_Å": ["4.9192 0.0000 0.0000", "-2.4596 4.2602 0.0000", "0.0000 0.0000 5.4160"], "supercell_matrix": [[-2, 1, 0], [-2, -3, 0], [2, 1, 2]], "nearest_image_Å": 13}, "run_times": ["a rough start in PBEsol or PBEsol+U, an HSE06 relaxation, and the couplings in HSE06 and then in the three other methods, in VASP (144 atoms): 6,799 s on 16 vCPUs (AMD EPYC)."]}